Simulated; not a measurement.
{"formula": "RbNaPtP2", "space_group": "Cmcm", "property": "refractive index and optical absorption", "method": {"name": "r²SCAN by independent particles, moved to HSE06's gap, without excitons, local fields, phonons or spin–orbit coupling", "program": "dft", "known_error": "In our tests on 54 crystals with direct gaps over 1.2 eV, it missed the refractive index measured below the gap by 3% on average, while Abbe numbers were about a quarter too high, and absorption near the edge was often only half the measured."}, "notes": ["If p, d or f levels of Pt form a band edge, spin–orbit coupling mixes them, which can shrink the spread between polarisations.", "The onsets share the error of HSE06's gap. In our tests on nine compounds of Pd, Pt or Ir without moments, none an oxide, fluoride or chloride, HSE06 missed the measured gap by 0.3 eV on average, either way."], "caution": "Some of these results are doubtful; see the notes after them.", "structure": {"cell": {"a": 6.456, "b": 12.278, "c": 6.067}, "sites": [["Rb", "4c", 0, 0.402, 0.25], ["Na", "4c", 0, 0.7908, 0.25], ["Pt", "4a", 0, 0, 0], ["P", "8g", 0.1689, 0.123, 0.25]], "relaxed_in": "r²SCAN", "starting_structure": "a calculated one, made by putting other elements into a structure from the Materials Project or the Crystallography Open Database and relaxing it with the learned potential PET-OMat"}, "values": {"refractive_index_at_long_wavelengths": 3.04, "electronic_permittivity": 9.25, "refractive_index_at_589_nm": 3.69, "refractive_index_at_589_nm_by_polarisation": {"along a": 3.15, "along b": 4.32, "along c": 3.92}, "birefringence_at_long_wavelengths": 0.998, "birefringence_at_589_nm": 1.174, "abbe_number": null, "onset_of_direct_absorption_at_1_per_μm_eV": 1.22, "onset_above_band_gap_eV": 0.22, "onset_of_direct_absorption_at_10_per_μm_eV": 1.66, "direct_absorption_at_589_nm_per_μm": 23, "efficiency_of_an_ideal_solar_cell_0.5_μm_thick_by_direct_absorption_percent": 25.1}, "ground_state": {"method": "r²SCAN", "program": "dft", "energy_above_hull_meV_per_atom": 33, "magnetic_order": "none"}, "notes_on_the_results": {"notes": ["Every transition is moved up by 0.42 eV, which makes the least direct gap 1.22 eV, as in HSE06. The band gap in HSE06 is 1.00 eV, and without phonons nothing is absorbed between the two.", "The transition across r²SCAN's least direct gap, at Γ, is allowed: its Kane energy 2|p|²/m is 2.91 eV, as a mean over polarisations (0.00 along a, 0.00 along b and 8.7 along c).", "Some polarisation reaches 1 per μm at 1.22 eV, and at 2.05 eV all of them do, a spread of 0.83 eV. By axis, it is first reached at 2.05 eV along a, 2.02 eV along b and 1.22 eV along c.", "Up to 8 eV, the mean ε₂, smoothed by 0.1 eV, has peaks of 12 at 2.3 eV and 5.4 at 7.1 eV.", "Light of 589 nm lies above the direct gap, so the index there is the real part of a complex one, which we haven't tested and which can change fast with the wavelength. The mean index doesn't rise from 656 nm to 486, where it is 3.49 and 3.15, so it has no Abbe number.", "Sunlight (AM1.5G) offers 48.4 mA/cm² above the band gap of 1.00 eV, of which a film 500 nm thick on a mirror, with no reflection at its front, absorbs 38.9 by direct transitions. With only the radiative loss of a perfect absorber with that gap, a film's efficiency would be 25.1%.", "Spin–orbit coupling, which is left out, narrows the least direct gap by 0.05 eV, and may move the onsets by as much.", "The remaining notes are on the crystal's structure and ground state.", "At its size, the gap in r²SCAN is typically 20 to 40% too narrow, by our tests, and can be under half the real one."]}, "run_times": {"this_property": ["HSE06 single point with band energies (10 atoms, 90 k-points, bands at 5 k-points): 16 s on 16 vCPUs (AMD EPYC).", "r²SCAN single point with independent-particle optics (10 atoms, 128 k-points, 64-point k-mesh for the optics, 101 bands, k·p interpolation between the k-points): 85 s on 4 vCPUs (Intel Xeon).", "r²SCAN single point with independent-particle optics (10 atoms, 128 k-points, 1 k-point for the optics, 26 empty bands): 29 s on 4 vCPUs (Intel Xeon).", "Together these used 12 vCPU-minutes."]}}